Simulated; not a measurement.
{"formula": "Y3Sc2Mg3", "space_group": "Immm", "property": "electric field gradients and quadrupole couplings", "method": {"name": "r²SCAN", "program": "dft", "known_error": "In our tests on 74 crystals, none a known magnet or with a U, 83 quadrupole couplings lay typically 10% from the measured ones, but small ones can be far off, and in four salts with nearly degenerate d orbitals Fe's Mössbauer splittings were mostly 1.6 to 3 times too large."}, "notes": ["The gradients are for atoms at rest. Vzz is the tensor's principal value of largest size. A coupling is the size of eQVzz/h, for the isotope's tabulated quadrupole moment Q (Stone, IAEA, INDC(NDS)-0833, 2021). A site's number counts its element's sites in the structure's order."], "caution": "Some of these results are doubtful; see the notes after them.", "values": {"sites": {"Y1": {"Vzz_1e21_V_per_m2": -1.16, "asymmetry": 0.57}, "Y2": {"Vzz_1e21_V_per_m2": 2.4, "asymmetry": 0.91}, "Sc": {"Vzz_1e21_V_per_m2": -0.78, "asymmetry": 0.98, "isotope": "45Sc", "quadrupole_coupling_size_MHz": 4.17, "highest_NQR_line_MHz": 0.8}, "Mg1": {"Vzz_1e21_V_per_m2": 0.26, "asymmetry": 0.23, "isotope": "25Mg", "quadrupole_coupling_size_MHz": 1.25, "highest_NQR_line_MHz": 0.371}, "Mg2": {"Vzz_1e21_V_per_m2": -0.25, "asymmetry": 0.38, "isotope": "25Mg", "quadrupole_coupling_size_MHz": 1.21, "highest_NQR_line_MHz": 0.355}}}, "structure": {"cell": {"a": 3.698, "b": 5.369, "c": 21.814}, "sites": [["Y", "2a", 0, 0, 0], ["Y", "4j", 0.5, 0, 0.3715], ["Sc", "4i", 0, 0, 0.2371], ["Mg", "2c", 0.5, 0.5, 0], ["Mg", "4j", 0.5, 0, 0.1233]], "relaxed_in": "r²SCAN", "starting_structure": "a calculated one from the Alexandria database"}, "ground_state": {"method": "r²SCAN", "program": "dft", "energy_above_hull_meV_per_atom": 36, "magnetic_order": "ferrimagnetic", "kind_of_order_is_decided_in_this_method": false}, "notes_on_the_results": {"notes": ["At Y1, Y2, Mg1 and Mg2, a coarser mesh of k-points may change the gradient by up to a quarter, or by 0.04 × 10²¹ V/m² where it is small.", "The gradients are those of the magnetic state, whose order, uneven filling of the orbitals or slight distortion can give a site a gradient or an asymmetry that the structure's symmetry forbids. Where it makes a site's atoms differ, the largest is given. Vzz runs from −1.16 to −0.78 at Y1 and from +0.23 to +0.26 at Mg1. An NQR line leaves out the hyperfine field of that order, which would split it.", "Where the asymmetry is near 1, Vzz's sign and axis say little.", "The remaining notes are on the crystal's structure and ground state.", "The magnetic order is undecided, since the lowest states are too close to rank with confidence. DFT often gives a metal weak moments that the real one lacks, so this one's may not be real."]}, "run_times": {"this_property": ["r²SCAN single point with electric field gradients, 2 runs (16 atoms, spin-polarised): 1.9 min (240 k-points) and 5.0 min (480 k-points) on 16 vCPUs (AMD EPYC)."]}}